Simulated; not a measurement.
{"formula": "ZnTa2O6", "space_group": "P4_2/mnm", "property": "Seebeck coefficient against doping and temperature", "of": {"carriers": "holes"}, "method": {"name": "Boltzmann equation at a constant relaxation time, on r²SCAN's bands with spin–orbit coupling", "program": "The DFT code and BoltzTraP2 26.3.1", "known_error": "In our only tests with gaps over 1 eV in r²SCAN, on three oxides and TiCoSb, whose gaps reach 2.2 eV, it fell short of all 14 measured coefficients, typically by a third. Our checks add no k-points between the lines that a note describes, so a value can occasionally be off by several times what they show, above all where many bands cross near an edge, as in a supercell."}, "notes": ["Each mass is that of one parabolic band with as many holes and the same conductivity or Seebeck coefficient.", "The values without an axis are for grains of all orientations side by side.", "While one sign of carrier conducts, the coefficient depends on how the relaxation time changes with energy, and not on its length. The second set of values has scattering in proportion to the density of states, which in doped crystals missed measurements by more, nearly always falling short, and sometimes had the wrong sign.", "Doping only moves the Fermi level in the static crystal's bands, which is crude at 10²¹ per cm³. Phonon drag and polarons are left out, and whether the crystal can be so doped or so heated isn't calculated.", "The remaining notes are on the crystal's structure and ground state.", "In a wide-gap oxide of Ti, V, Nb, Ta, Mo or W, the gap in r²SCAN is typically 0 to 15% below the measured edge of absorption, by our tests."], "values": {"net_doping_per_cm3": [1e+18, 1e+19, 1e+20, 1e+21], "seebeck_coefficient_microvolt_per_K": {"300 K": [585, 388, 200, 82], "600 K": [702, 504, 311, 152], "900 K": [778, 580, 384, 205]}, "seebeck_coefficient_with_scattering_by_density_of_states_microvolt_per_K": {"300 K": [528, 331, 144, 22], "600 K": [619, 421, 227, 67], "900 K": [683, 485, 289, 111]}, "seebeck_coefficient_by_axis_microvolt_per_K": {"a": {"300 K": [586, 389, 203, 85], "600 K": [704, 506, 313, 151], "900 K": [778, 580, 384, 204]}, "c": {"300 K": [580, 382, 194, null], "600 K": [698, 500, 307, 157], "900 K": [778, 580, 384, 208]}}, "conductivity_over_relaxation_time_1e18_per_ohm_m_s": {"300 K": [0.014, 0.14, 1.3, 11], "600 K": [0.011, 0.11, 1.1, 9.8], "900 K": [0.0093, 0.093, 0.92, 8.3]}, "conductivity_over_relaxation_time_by_axis_1e18_per_ohm_m_s": {"a": {"300 K": [0.015, 0.15, 1.5, 12], "600 K": [0.013, 0.13, 1.3, 11], "900 K": [0.011, 0.11, 1.0, 9.5]}, "c": {"300 K": [0.01, 0.1, 1.0, 7.1], "600 K": [0.0084, 0.083, 0.81, 6.8], "900 K": [0.0068, 0.067, 0.67, 6.0]}}, "fermi_level_below_the_valence_band_top_eV": {"300 K": [-0.11, -0.05, 0.02, 0.15], "600 K": [-0.29, -0.17, -0.04, 0.12], "900 K": [-0.5, -0.32, -0.14, 0.07]}, "conductivity_mass_in_electron_masses": {"300 K": [2.1, 2.1, 2.1, 2.6], "600 K": [2.5, 2.5, 2.5, 2.9], "900 K": [3.0, 3.0, 3.1, 3.4]}, "seebeck_mass_in_electron_masses": {"300 K": [2.0, 2.0, 2.1, 2.8], "600 K": [2.5, 2.5, 2.6, 3.1], "900 K": [3.0, 3.0, 3.1, 3.3]}, "highest_power_factor_over_relaxation_time_1e10_W_per_m_K2_s": {"300 K": 7.1, "600 K": 23, "900 K": 35}, "doping_at_that_power_factor_per_cm3": {"300 K": 1e+21, "600 K": 1e+21, "900 K": 1e+21}, "seebeck_coefficient_at_that_power_factor_microvolt_per_K": {"300 K": 82, "600 K": 152, "900 K": 205}, "with_a_coefficient_of_at_least_100_microvolt_per_K": {"highest_power_factor_over_relaxation_time_1e10_W_per_m_K2_s": {"300 K": 6.5}, "doping_at_that_power_factor_per_cm3": {"300 K": 5e+20}, "seebeck_coefficient_at_that_power_factor_microvolt_per_K": {"300 K": 101}}, "gap_of_these_bands_eV": 3.43}, "structure": {"cell": {"a": 4.739, "c": 9.188}, "sites": [["Zn", "2a", 0, 0, 0], ["Ta", "4e", 0, 0, 0.332], ["O", "4f", 0.3109, 0.3109, 0], ["O", "8j", 0.2957, 0.2957, 0.323]], "relaxed_in": "r²SCAN", "starting_structure": "a calculated one from the Materials Cloud three-dimensional crystals database, as copied in the data set Massive Atomic Diversity"}, "ground_state": {"method": "r²SCAN", "program": "dft", "energy_above_hull_meV_per_atom": 7, "magnetic_order": "none"}, "notes_on_the_results": {"notes": ["The bands have a gap of 3.43 eV, against a gap of 3.45 eV without spin–orbit coupling.", "Within 0.3 eV of their top, the valence bands have maxima at Γ (one valley), at Γ (one valley, 0.28 eV lower) and at R (2 valleys, shared by 2 bands, 0.28 eV lower). Valleys with a barrier of under 15 meV between them count as one. Where two bands cross, the interpolation can make the crossing look like a valley.", "The sums count the calculated bands' states within 1.2 eV of the band edges, with BoltzTraP2's limit on the Fermi function's argument (fd._FD_XMAX) set to 60. For the second set, our script finds the mean squared velocity at each energy in bins of 0.005 meV, on up to eight randomly shifted k-meshes.", "BoltzTraP2 interpolated the bands from 237 k-points that symmetry leaves distinct, and misses further points near the edges by about 1 meV. The crystal's lattice planes lie up to 9.2 Å apart, so each k-point near a band edge was put on a line of 12 across the zone, at right angles to those planes. As a check, the sums were repeated with lines of half as many, and with a Fourier series that is smoother from one line to the next, each time with other random shifts. That changes the given tables of Seebeck coefficients and conductivities by 4% or less, with a coefficient's size taken as at least 86 μV/K and at most 500. Any that it changes by over 5%, or doesn't give, is null, as is an axis's coefficient wherever its conductivity is. So is any mass or power factor that rests on one, or itself changes by over 10%, or whose best doping isn't settled.", "The highest power factor is sought among the dopings of 10¹⁷ to 10²¹ per cm³ that give the coefficient the carriers' own sign, and leave the Fermi level within 0.5 eV of the gap. At 300, 600 and 900 K it is still rising at one of those limits. At 300 K its coefficient is under 100 μV/K in size, so the carriers' own conduction of heat would leave a poor thermoelectric.", "The remaining notes are on the crystal's structure and ground state.", "The crystal lies 7 meV per atom above another structure of this formula, a measured one (COD 2002311) in space group Pbcn."]}, "run_times": {"this_property": ["r²SCAN+SOC single point with band energies, 4 runs (18 atoms, 75 k-points): from 6 s (bands at 3 k-points) to 89 s (bands at 154 k-points) on 16 vCPUs, summing to 2.2 min.", "BoltzTraP2, band interpolation and Boltzmann transport, 3 runs (18 atoms, 16 bands): from 21 s to 30 s (both of those: 237 irreducible k-points) on 4 vCPUs (AMD EPYC), summing to 73 s.", "BoltzTraP2, band interpolation and search for valleys (18 atoms, 16 bands, 89 irreducible k-points): 2 s on 4 vCPUs (AMD EPYC).", "Together these used 40 vCPU-minutes."]}}